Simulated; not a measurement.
{"formula": "FeIr2", "space_group": "P-3m1", "property": "optical response and colour of a metal", "method": {"name": "r²SCAN", "program": "dft", "known_error": "In our tests on 21 metals, its reflectance near 633 nm missed the measured one by 4 percentage points in the median, but by 19 to 28 in copper, TiN and AuAl₂, and in an earlier test by 38 in VN."}, "notes": ["The spectrum is that of independent particles, without local fields or spin–orbit coupling. The free electrons' damping isn't calculated, but taken as 0.1 eV. The transitions between bands are smeared by 0.1 eV, and their lifetimes, which would smooth peaks and dips, are left out.", "A reflectance is a flat surface's at normal incidence, and the colour is that of its mirror reflection in daylight. They and ε are means over polarisations. The film is free-standing and has that mean ε, and the sunlight is AM1.5G. The sphere is far smaller than the wavelength, and a value for a range is a mean over photon energy.", "These are the figures of the magnetic order that is given, and can change much with that order. The plasma energy and colour can be far off if the moments are false.", "The lowest plasmon is taken as the first energy at which ε₁ rises through zero with an ε₂ under 2, or under 5 if that zero is sharp.", "The remaining notes are on the crystal's structure and ground state.", "r²SCAN puts the magnetic metals Cr, Fe and Co too low in energy beside many of their compounds, so one that has been made can seem unstable, most of all where that element is among its competing phases.", "r²SCAN can give a metal moments that are too large, or that the real one lacks, and can choose the wrong order."], "caution": "The crystal's structure or ground state is in some doubt; see the notes after the results.", "values": {"unscreened_plasma_energy_of_free_electrons_eV": 6.2, "least_unscreened_plasma_energy_over_polarisations_eV": 3.77, "polarisation_of_plasmon_and_onset": "across c", "lowest_plasmon_eV": null, "interband_onset_eV": null, "reflectance_percent": {"450 nm": 65, "550 nm": 68, "633 nm": 73, "650 nm": 74}, "permittivity_at_633_nm": {"ε1": -18, "ε2": 29}, "interband_ε2": {"0.5 eV": 131, "0.75 eV": 81, "1 eV": 76, "1.25 eV": 55, "1.5 eV": 46, "2 eV": 27, "3 eV": 20, "5 eV": 7.0}, "plasmonic_quality_−ε1/ε2_at_633_nm": 0.64, "colour_CIELAB": {"L*": 87, "a*": 2, "b*": 3, "C*": 4}, "sunlight_absorbed_by_an_opaque_piece_percent": 25, "daylight_through_a_10_nm_film_percent": 15, "width_of_hyperbolic_range_eV": 0.0, "absorption_of_a_small_sphere_in_water_um2_per_um3": {"400 to 700 nm": 10, "700 to 1350 nm": 2.1}, "mean_interband_ε2_from_800_to_2500_nm": 72}, "structure": {"cell": {"a": 2.701, "c": 6.473}, "sites": [["Fe", "1a", 0, 0, 0], ["Ir", "2d", "1/3", "2/3", 0.322]], "relaxed_in": "r²SCAN", "starting_structure": "a calculated one from the Alexandria database"}, "ground_state": {"method": "r²SCAN", "program": "dft", "energy_above_hull_meV_per_atom": 95, "magnetic_order": "antiferromagnetic", "kind_of_order_is_decided_in_this_method": false}, "notes_on_the_results": {"notes": ["The free electrons' plasma energy is 6.20 eV (7.1 across c and 3.8 along c). The plasmon is given for light polarised across c, where the crystal conducts best. That polarisation's ε₁ first rises through zero at 8.06 eV, but with an ε₂ of 4.0 that is too damped to count as a plasmon. With such a loss a zero counts only if its width is under a fifth of its energy, and this one's width is 5.49 eV. That polarisation has no plasmon up to 24 eV.", "For light polarised across c, the ε₂ of the transitions between bands is already over 1 at 0.3 eV, the lowest energy that is looked at, so no onset is given.", "At 633 nm, depending on the polarisation, it reflects 75% across c and 70% along c, a contrast of 5 points.", "The absorption of a small sphere of it in water has no strong, clear peak between 0.5 and 5 eV, but rises to 68 μm² per μm³ by 5 eV. The sphere's plasmon needs ε₁ near −3.5 and a small ε₂.", "From 1.32 eV to 1.44 eV, ε₁ is negative for one polarisation and positive for another. But to count as hyperbolic it has to be larger in size than ε₂ in both, and no such range is 0.05 eV wide. Within that stretch it comes nearest at 1.40 eV, where ε is −43 + 42i across c and 1.5 + 61i along c.", "The remaining notes are on the crystal's structure and ground state.", "Another structure of this formula, one from Alexandria in space group C2/m, lies 45 meV per atom below the crystal.", "The magnetic order is undecided, since the lowest states are too close to rank with confidence."]}, "run_times": {"this_property": ["r²SCAN single point with independent-particle optics (6 atoms, 3,042 k-points, 111 bands, k·p interpolation between the k-points, spin-polarised): 1.8 min on 16 vCPUs (AMD EPYC)."]}}